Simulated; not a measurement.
{"formula": "K4Ce3HfSe8", "space_group": "R-3m", "property": "magnetic ground state among collinear orders", "method": {"name": "r²SCAN+rVV10", "program": "dft", "known_error": "On compounds of Ce, Yb and the actinides in our tests, it told rightly whether a magnet has a net moment or is an antiferromagnet in 29 of 41, and gave moments to 30 of 43 that have no magnetic order. Its competing phases and elements may have used any of our builds. Put on one zero, their energies agreed within 0.13 meV per atom in nine of ten, but about one magnetic run in fifty ended in another state."}, "notes": ["The moments are spins alone, and a site's is that within a sphere whose radius is about 0.4 of its atom's shortest bond.", "The values with spin–orbit coupling rest on a further run, with no atom moved and the spins started along c. All the others leave it out. A small change in Ce's spin doesn't show that the coupling matters little.", "The polarisation is averaged over about 0.1 eV.", "r²SCAN leaves the 4f electron of trivalent Ce at the Fermi level, which can make an insulator a metal. A partly filled 4f shell has several states in r²SCAN, and a calculation can end in one that is up to 0.1 eV per atom above the lowest.", "r²SCAN+rVV10 can give a metal moments that are too large, or that the real one lacks, and can choose the wrong order.", "The moment on Ce is the spin alone, without the orbital moment, which opposes the spin and is usually larger."], "caution": "Some of these results are doubtful; see the notes after them.", "values": {"magnetic_order": "ferromagnetic", "kind_of_order_is_decided_in_this_method": false, "net_moment_μB_per_formula_unit": 3.89, "magnetisation_T": 0.096, "site_moments_μB": {"Ce": 1.07, "Hf": 0.2}, "spin_polarisation_at_fermi_level_percent": 79, "with_spin_orbit": {"sizes_of_spin_moments_μB": {"Ce": 1.06, "Hf": 0.19}, "net_spin_moment_μB_per_formula_unit": 3.84}, "without_it_on_the_same_k_points": {"sizes_of_spin_moments_μB": {"Ce": 1.08, "Hf": 0.2}, "net_spin_moment_μB_per_formula_unit": 3.89}, "list_of_orders": [{"order": "parallel spins", "energy_meV_per_magnetic_atom": 0}, {"order": "spins opposed in none of the Ce–Ce pairs at 4.24 Å and all at 7.95 Å", "energy_meV_per_magnetic_atom": 2.6}, {"order": "spins opposed in 2/3 of the Ce–Ce pairs at 4.24 Å and 2/3 at 7.95 Å (0.1 μB on Hf)", "energy_meV_per_magnetic_atom": 7.3}, {"order": "no moments", "energy_meV_per_magnetic_atom": 596}]}, "structure": {"cell": {"a": 8.485, "c": 22.7}, "sites": [["K", "3a", 0, 0, 0], ["K", "9e", 0.5, 0, 0], ["Ce", "9d", 0.5, 0, 0.5], ["Hf", "3b", 0, 0, 0.5], ["Se", "6c", 0, 0, 0.2404], ["Se", "18h", 0.154, 0.846, 0.5691]], "relaxed_in": "r²SCAN+rVV10", "starting_structure": "a calculated one from the Alexandria database"}, "ground_state": {"method": "r²SCAN+rVV10", "program": "dft", "energy_above_hull_meV_per_atom": 41}, "notes_on_the_results": {"notes": ["By their coarse meshes of k-points, the list's energies can be several meV off.", "The magnetic order is undecided, since the lowest states are too close to rank with confidence. One of them has opposed spins and no net moment, and the values are for another.", "This is the lowest state found from 11 collinear starts. The list's distances and energies, per Ce, are from rougher runs with fewer k-points, on the structure relaxed from parallel spins. With the full k-points, and relaxed only where that promised a gain, the best other state lies 1.4 meV per Ce higher.", "It isn't a half-metal: the minority spin has a gap of 2.28 eV, but the Fermi level lies 0.13 eV above it."]}}